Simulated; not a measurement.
{"formula": "Ba4PdRe2O12", "space_group": "C2/m", "property": "spin–orbit splittings at the band edges", "method": {"name": "r²SCAN with spin–orbit coupling", "program": "dft", "known_error": "In our tests on 11 semiconductors with no atom heavier than tellurium, r²SCAN's split-off energies were typically 5% under the measured ones (in Carrier and Wei, arXiv:cond-mat/0403409), while its gaps are usually too narrow, and its spin splittings have had only one test against measurement (Sakano et al., arXiv:1205.3005)."}, "notes": ["The bands, and so the gap, were made self-consistent with spin–orbit coupling, with no atom moved.", "The crystal has an inversion, which with time reversal keeps every level twofold, so no band's spins are split.", "Coordinates of k are in the reciprocal axes of the conventional cell.", "The remaining notes are on the crystal's structure and ground state.", "In our tests on compounds of Rh, Ir, Pd, Pt or Au with oxygen or a halogen, the gap in r²SCAN was typically 30 to 50% narrower than HSE06's, which may itself be too wide."], "values": {"r²SCAN_gap_without_the_coupling_eV": 1.45, "r²SCAN_gap_with_the_coupling_eV": 1.38, "valence_top_at": "zone-boundary point k = (1, 0, 0)", "conduction_bottom_at": "zone-boundary point k = (1, 0, 0)", "valence_spin_splitting_meV": 0, "valence_spin_splitting_coefficient_α_eV_Å": 0, "conduction_spin_splitting_meV": 0, "conduction_spin_splitting_coefficient_α_eV_Å": 0}, "structure": {"cell": {"a": 10.355, "b": 5.59, "c": 9.858, "beta": 105.88}, "sites": [["Ba", "4i", 0.1379, 0, 0.3949], ["Ba", "4i", 0.275, 0, 0.8616], ["Pd", "2a", 0, 0, 0], ["Re", "4i", 0.4417, 0, 0.2641], ["O", "4i", 0.2789, 0, 0.1282], ["O", "4i", 0.3787, 0, 0.6321], ["O", "8j", 0.0011, 0.2508, 0.1495], ["O", "8j", 0.1097, 0.2635, 0.6361]], "relaxed_in": "r²SCAN", "starting_structure": "a guess, made by putting other elements into another crystal's structure, and relaxing or resizing it with learned potentials"}, "ground_state": {"method": "r²SCAN", "program": "dft", "energy_above_hull_meV_per_atom": 0, "magnetic_order": "none"}, "notes_on_the_results": {"notes": ["Without the coupling, neither edge is a threefold level that lies clear of the other bands, so no split-off energy is given."]}, "run_times": {"this_property": ["r²SCAN+SOC single point with band energies (19 atoms, 32 k-points, with a search for the band edges over many further k-points): 23 s on 16 vCPUs (Intel Xeon)."]}}